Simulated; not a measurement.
{"formula": "Rb2Tl2CdF6", "space_group": "C2/m", "property": "band gap", "method": {"name": "HSE06, without phonons or spin–orbit coupling, but for the values that name the coupling", "program": "dft"}, "notes": ["The change that spin–orbit coupling makes to the gap is from HSE06 made self-consistent with it.", "In our tests on five halides of Tl or Pb, HSE06's gap with the coupling was 0.4 to 1.0 eV narrower than the measured one.", "Coordinates of k are in the reciprocal axes of the conventional cell."], "structure": {"cell": {"a": 6.883, "b": 11.385, "c": 6.434, "beta": 106.61}, "sites": [["Rb", "4g", 0, 0.3453, 0], ["Tl", "4h", 0, 0.1682, 0.5], ["Cd", "2a", 0, 0, 0], ["F", "4i", 0.1833, 0, 0.7526], ["F", "8j", 0.1894, 0.143, 0.1931]], "relaxed_in": "r²SCAN", "starting_structure": "a calculated one from the Alexandria database"}, "values": {"band_gap_eV": 4.81, "gap_type": "direct", "valence_top_at": "zone-boundary point k = (0, 0, 0.5)", "conduction_bottom_at": "zone-boundary point k = (0, 0, 0.5)", "least_direct_gap_eV": 4.81, "band_gap_with_spin_orbit_eV": 4.69, "least_direct_gap_with_spin_orbit_eV": 4.69}, "ground_state": {"method": "r²SCAN", "program": "dft", "energy_above_hull_meV_per_atom": 62, "band_gap_eV": 4.11, "band_gap_with_spin_orbit_eV": 3.98, "magnetic_order": "none"}, "notes_on_the_results": {"on_the_method": {"known_error": "In our tests on ten ionic halides to which it gave 4 to 6 eV, HSE06 was 1.1 to 2.6 eV narrower than the measured band gap."}}, "run_times": {"this_property": ["HSE06 single point with band energies, 2 runs (11 atoms, 3×3×3 k-mesh): 12 s (bands at 1 k-point) and 24 s (bands at 6 k-points) on 16 vCPUs (Intel Xeon).", "HSE06+SOC single point with band energies (11 atoms, 3×3×3 k-mesh, bands at 1 k-point): 2.2 min on 16 vCPUs (Intel Xeon).", "Together these used 45 vCPU-minutes."]}}